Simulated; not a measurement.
{"material": "amorphous SiO₂/largely crystalline HfO₂ with an oxide layer of 75% Dy and 25% Cs", "family": "dipole layers between amorphous silica and largely crystalline hafnia", "design": {"dopant": "Dy", "codopant": "Cs", "share": 25}, "added_cations_1e14_per_cm2": {"Cs": 1.81, "Dy": 5.44}, "method": "Learned potentials made this structure. NEP89 quenched the two films, and PET-MAD relaxed them, and then, with every mass set to 25 u, melted the middle of the stack at 5000 K, held it at 3200 K for 4.5 ps, cooled it to 1400 K in 9 ps and then to 100 K, and relaxed it. r²SCAN in our DFT code at 500 eV (PAW, Γ point, dipole correction) then relaxed it for up to 12 steps, towards 0.12 eV/Å. Atoms tagged 0 stayed where the potentials put them, and those tagged 2 moved as one body. The undoped stacks' and crystalline oxides' values were calculated beforehand in our DFT code, with the same PAW files. A threshold shift is the vacuum step of a blank, which is the same stack with a layer of HfO₂, less this stack's. The learned potential is poor for open 4f shells, so it melted Y in place of Dy, and only the DFT relaxation tells the two apart. There Dy is trivalent, with its 4f electrons held in the core, so their levels are left out of the gap.", "check_against_measurements": "This method missed its check: for six elements, differences between mean shifts were 0.32 V off, where 0.25 was allowed and predicting no change gives 0.44. That supports a large change's direction, and not its size. The other quantities are unchecked. No measured shift was compared for Cs. Measured with Dy alone, in other stacks: about −0.25 V from a 1 nm cap, of which an unknown share reached the interface (Van Elshocht et al., Journal of Vacuum Science and Technology B 27, 209, 2009).", "limits": "There is no silicon channel, gate metal or fixed charge, and the layer was put at the interface by hand. The potentials have no explicit long-range electrostatics. PET-MAD's energies favour large dipoles more than r²SCAN's do, so it probably exaggerates differences between layers. The slab's free faces can set its gap. The melt's height is fixed by an assumed volume for each oxide, which the added thickness mostly repeats.", "note": "This is one small glass. Its step scatters from glass to glass by 0.6 to 1.2 V, depending on the layer, so only the mean of many is a prediction. A state's shares are as our DFT code divides it among the atoms, and another division would give other shares.", "caution": "Some of these results are doubtful; see the notes after them.", "zero_of_the_shifts": "The blank only adds HfO₂ to HfO₂, which should shift nothing, yet its vacuum step lies 0.26 ± 0.05 V from that of the stack with no layer, for an unknown cause. So the zero of these shifts is unsure by about that much, and those from the blank were mostly more negative than the measured ones.", "threshold_shift_of_all_cells_V": {"mean": -0.76, "standard_error": 0.079, "cells": 125, "mean_from_the_stack_with_no_layer": -0.489}, "r2SCAN": {"vacuum_step_hafnia_less_silica_eV": -1.17, "slab_gap_eV": 4.382, "highest_filled_state_shares": {"O": 0.94, "Si": 0.02, "Hf": 0.02, "Cs": 0.0, "Dy": 0.01}, "lowest_empty_state_shares": {"O": 0.41, "Si": 0.0, "Hf": 0.54, "Cs": 0.01, "Dy": 0.04}, "threshold_shift_V": -0.096, "largest_force_left_eV_per_angstrom": 0.395, "dopants": {"Cs": {"effective_coordination_number": 6.51, "oxygen_bond_angstrom": 2.997, "share_of_its_oxygens_on_Si": 0.71, "share_of_its_oxygens_on_Hf": 0.36}, "Dy": {"effective_coordination_number": 5.24, "oxygen_bond_angstrom": 2.259, "share_of_its_oxygens_on_Si": 0.29, "share_of_its_oxygens_on_Hf": 0.75}}, "Si_O_Si_bridges": 44, "oxygens_on_one_Si": 8, "O_O_bonds": 0}, "structure_from_the_learned_potentials": {"cell_angstrom": [10.5, 10.5, 30.0], "elements": "O O Si O O O O O O Si Si O Si Si Si O O O Si O O O Si O O O Si Si O O Si O O O Si O Si O O Si O O O O O Si O Si O Si Si O O Si Si Si O O O O O Si O O O O Si Si O O O O Hf O O Hf Hf O O Hf O O O Hf O O O O O O O O O Hf O O O Hf Hf O O Hf O Hf O O Hf O Hf O Hf O O O Hf O Hf Hf O O O O O Hf Hf O Hf Hf Hf Hf O O O O O O Hf O O O O Hf O O Cs O Dy Dy Dy O O O Dy O Dy O O Dy Cs O O O", "tags": "011110111000001011111011111000010110111000100010011000110110111011010101211221211111222112112222112221111222212121111222221121121111112211222222111111111111111111", "positions_angstrom": [[4.499, 5.243, 8.286], [1.844, 2.488, 10.022], [6.558, 5.525, 12.037], [7.971, 9.193, 14.072], [3.773, 8.771, 12.146], [5.368, 9.921, 8.116], [8.667, 0.779, 15.61], [10.452, 2.112, 11.826], [9.522, 4.572, 11.17], [0.792, 3.009, 8.937], [7.914, 2.068, 6.662], [8.447, 5.785, 8.795], [2.76, 0.124, 5.922], [0.438, 2.083, 6.152], [8.958, 5.88, 10.354], [2.792, 8.955, 5.508], [1.74, 5.334, 12.918], [10.236, 6.856, 10.469], [1.454, 6.506, 13.992], [7.751, 6.384, 11.308], [1.332, 8.758, 10.913], [0.823, 3.657, 5.767], [5.116, 7.92, 11.699], [6.082, 1.072, 10.135], [9.226, 8.738, 11.816], [7.979, 0.363, 11.964], [1.573, 1.957, 11.53], [3.788, 9.513, 8.309], [1.086, 4.467, 8.218], [6.609, 2.054, 5.657], [2.963, 7.455, 6.339], [4.782, 7.168, 10.26], [4.731, 3.863, 6.032], [5.835, 4.825, 10.724], [4.578, 5.536, 9.937], [4.02, 1.155, 5.503], [2.99, 4.454, 12.358], [0.625, 7.597, 13.084], [6.442, 8.858, 11.81], [8.201, 5.135, 7.338], [9.337, 1.757, 5.909], [6.716, 5.608, 6.769], [7.794, 2.71, 11.278], [8.079, 3.522, 7.366], [2.84, 0.066, 7.541], [6.01, 0.874, 8.532], [5.509, 6.675, 12.68], [5.057, 2.26, 6.19], [9.622, 5.495, 6.568], [9.332, 2.98, 10.967], [6.813, 1.423, 11.56], [3.342, 8.028, 7.816], [1.396, 0.926, 5.462], [5.08, 5.308, 6.757], [2.689, 9.565, 11.197], [8.106, 9.735, 15.65], [7.493, 1.018, 7.853], [2.156, 0.473, 11.833], [4.211, 4.441, 13.349], [1.676, 6.366, 6.356], [3.293, 4.969, 10.801], [7.88, 9.34, 12.452], [9.767, 2.819, 9.444], [4.261, 6.503, 5.959], [3.49, 9.806, 9.853], [0.471, 6.071, 15.199], [0.707, 5.04, 6.705], [0.105, 7.958, 11.591], [0.707, 1.94, 7.734], [2.376, 2.944, 12.472], [5.08, 1.998, 7.802], [7.024, 4.757, 13.35], [9.013, 4.75, 22.999], [5.452, 10.25, 20.898], [1.701, 8.017, 17.013], [3.762, 2.163, 24.105], [7.262, 2.164, 24.107], [2.152, 2.149, 20.391], [5.511, 6.112, 24.48], [2.095, 8.838, 18.912], [7.709, 7.589, 18.577], [3.866, 4.937, 18.978], [7.279, 10.19, 18.88], [8.954, 9.057, 19.242], [0.258, 8.886, 22.723], [9.014, 3.307, 24.529], [3.761, 8.885, 22.72], [8.948, 7.691, 20.791], [5.607, 3.2, 15.932], [3.766, 6.164, 22.521], [9.039, 5.052, 20.792], [7.441, 2.565, 19.293], [7.256, 8.884, 22.722], [9.006, 9.998, 23.007], [7.26, 6.165, 22.521], [9.007, 0.864, 24.479], [3.669, 7.525, 18.488], [0.255, 6.433, 20.449], [5.509, 10.002, 23.01], [7.266, 3.635, 22.713], [2.011, 3.305, 24.523], [0.461, 1.004, 20.439], [5.37, 2.239, 20.657], [3.282, 6.667, 16.582], [5.566, 7.5, 20.201], [0.262, 6.166, 22.52], [5.514, 4.752, 22.998], [5.51, 0.867, 24.486], [0.258, 7.409, 24.11], [9.017, 0.027, 20.823], [3.76, 7.41, 24.11], [10.269, 2.549, 19.332], [9.006, 8.553, 24.534], [5.553, 5.007, 20.91], [8.858, 4.003, 18.89], [1.869, 5.037, 20.843], [7.277, 6.482, 20.351], [0.26, 2.162, 24.103], [2.009, 6.11, 24.476], [3.764, 3.634, 22.711], [2.01, 0.863, 24.476], [0.258, 0.915, 22.52], [7.091, 5.066, 18.821], [7.039, 0.934, 20.433], [7.256, 7.409, 24.111], [0.207, 10.426, 18.702], [3.616, 2.678, 16.518], [2.009, 9.997, 23.004], [5.562, 3.723, 19.324], [3.85, 6.409, 20.345], [3.319, 4.717, 16.238], [2.006, 10.157, 20.791], [4.128, 2.412, 18.446], [2.099, 7.519, 20.472], [3.767, 0.915, 22.522], [2.009, 8.553, 24.532], [3.803, 0.922, 20.254], [9.128, 3.502, 17.039], [7.257, 0.915, 22.523], [0.262, 3.635, 22.709], [5.507, 8.556, 24.538], [2.013, 4.749, 22.998], [9.01, 6.112, 24.478], [5.512, 3.309, 24.524], [9.573, 3.751, 14.209], [5.181, 6.992, 16.32], [10.112, 1.612, 17.171], [10.244, 6.997, 16.97], [5.444, 5.119, 14.867], [5.868, 1.56, 12.827], [2.812, 7.104, 14.638], [1.625, 2.439, 17.012], [5.74, 8.608, 18.031], [9.104, 8.843, 16.582], [6.026, 1.284, 14.956], [3.987, 1.093, 15.473], [0.12, 5.322, 18.651], [1.89, 3.771, 19.006], [1.797, 10.003, 14.758], [0.132, 7.902, 18.973], [6.556, 9.825, 16.163], [3.663, 10.132, 18.705]]}, "structure_after_r2SCAN": {"cell_angstrom": [10.5, 10.5, 30.0], "elements": "O O Si O O O O O O Si Si O Si Si Si O O O Si O O O Si O O O Si Si O O Si O O O Si O Si O O Si O O O O O Si O Si O Si Si O O Si Si Si O O O O O Si O O O O Si Si O O O O Hf O O Hf Hf O O Hf O O O Hf O O O O O O O O O Hf O O O Hf Hf O O Hf O Hf O O Hf O Hf O Hf O O O Hf O Hf Hf O O O O O Hf Hf O Hf Hf Hf Hf O O O O O O Hf O O O O Hf O O Cs O Dy Dy Dy O O O Dy O Dy O O Dy Cs O O O", "tags": "011110111000001011111011111000010110111000100010011000110110111011010101211221211111222112112222112221111222212121111222221121121111112211222222111111111111111111", "positions_angstrom": [[4.499, 5.243, 8.286], [1.847, 2.534, 10.029], [6.434, 5.615, 12.111], [7.672, 9.127, 13.822], [3.632, 8.82, 12.104], [5.368, 9.921, 8.116], [7.924, 1.018, 15.145], [10.394, 2.113, 11.781], [9.62, 4.614, 11.056], [0.792, 3.009, 8.937], [7.914, 2.068, 6.662], [8.447, 5.785, 8.795], [2.76, 0.124, 5.922], [0.438, 2.083, 6.152], [8.926, 5.919, 10.348], [2.792, 8.955, 5.508], [1.581, 5.65, 12.677], [10.112, 7.009, 10.373], [1.154, 6.75, 13.784], [7.749, 6.318, 11.397], [1.164, 8.994, 10.898], [0.823, 3.657, 5.767], [4.972, 8.014, 11.592], [6.019, 1.194, 10.114], [8.989, 9.009, 11.487], [7.706, 0.538, 12.049], [1.535, 2.068, 11.542], [3.788, 9.513, 8.309], [1.086, 4.467, 8.218], [6.609, 2.054, 5.657], [2.963, 7.455, 6.339], [4.636, 7.201, 10.204], [4.731, 3.863, 6.032], [5.732, 4.923, 10.782], [4.497, 5.57, 9.914], [4.02, 1.155, 5.503], [2.812, 4.666, 12.262], [0.173, 7.789, 12.968], [6.27, 8.983, 11.477], [8.201, 5.135, 7.338], [9.337, 1.757, 5.909], [6.716, 5.608, 6.769], [7.768, 2.859, 11.221], [8.079, 3.522, 7.366], [2.84, 0.066, 7.541], [6.01, 0.874, 8.532], [5.461, 6.876, 12.648], [5.057, 2.26, 6.19], [9.622, 5.495, 6.568], [9.318, 3.025, 10.902], [6.674, 1.666, 11.533], [3.342, 8.028, 7.816], [1.396, 0.926, 5.462], [5.08, 5.308, 6.757], [2.598, 9.675, 11.17], [7.423, 9.956, 15.236], [7.493, 1.018, 7.853], [2.208, 0.623, 11.833], [4.059, 4.706, 13.217], [1.676, 6.366, 6.356], [3.164, 5.009, 10.681], [7.637, 9.467, 12.228], [9.752, 2.79, 9.396], [4.261, 6.503, 5.959], [3.439, 9.833, 9.835], [0.232, 6.183, 14.999], [0.707, 5.04, 6.705], [-0.132, 8.188, 11.431], [0.707, 1.94, 7.734], [2.156, 3.174, 12.503], [5.08, 1.998, 7.802], [6.765, 4.894, 13.495], [8.101, 5.079, 22.406], [4.541, 10.605, 20.27], [0.968, 8.288, 16.595], [2.849, 2.492, 23.512], [6.349, 2.493, 23.514], [1.203, 2.513, 19.944], [4.598, 6.441, 23.887], [1.216, 9.229, 18.451], [6.745, 7.994, 18.081], [2.874, 5.514, 18.192], [6.44, 10.636, 18.251], [8.081, 9.396, 18.628], [-0.655, 9.216, 22.13], [8.102, 3.637, 23.936], [2.849, 9.215, 22.127], [8.077, 8.009, 20.206], [4.942, 3.587, 16.286], [2.853, 6.493, 21.928], [8.149, 5.367, 20.206], [6.601, 2.967, 18.796], [6.343, 9.214, 22.129], [8.094, 10.328, 22.414], [6.347, 6.495, 21.928], [8.094, 1.193, 23.886], [2.896, 8.073, 18.108], [-0.637, 6.775, 19.879], [4.597, 10.331, 22.416], [6.353, 3.965, 22.12], [1.098, 3.634, 23.93], [-0.448, 1.352, 19.884], [4.503, 2.586, 19.946], [2.606, 6.886, 16.368], [4.717, 7.855, 19.791], [-0.651, 6.496, 21.927], [4.602, 5.081, 22.405], [4.598, 1.196, 23.893], [-0.654, 7.738, 23.516], [8.126, 0.357, 20.229], [2.847, 7.739, 23.516], [9.427, 2.898, 18.728], [8.093, 8.883, 23.941], [4.606, 5.3, 20.22], [7.997, 4.345, 18.277], [0.98, 5.366, 20.266], [6.402, 6.809, 19.773], [-0.653, 2.492, 23.51], [1.097, 6.439, 23.883], [2.851, 3.963, 22.118], [1.097, 1.192, 23.883], [-0.655, 1.244, 21.927], [6.275, 5.456, 18.174], [6.141, 1.291, 19.85], [6.344, 7.739, 23.518], [-0.597, 10.782, 18.146], [2.811, 3.081, 16.028], [1.097, 10.326, 22.411], [4.74, 4.045, 18.542], [2.992, 6.782, 19.793], [2.82, 5.038, 15.546], [1.09, 10.5, 20.243], [2.993, 2.909, 18.033], [1.205, 7.848, 19.958], [2.855, 1.244, 21.929], [1.097, 8.882, 23.939], [2.885, 1.355, 19.689], [8.178, 3.695, 16.454], [6.344, 1.245, 21.93], [-0.651, 3.964, 22.116], [4.594, 8.886, 23.945], [1.101, 5.078, 22.405], [8.098, 6.441, 23.885], [4.6, 3.639, 23.931], [9.432, 3.944, 13.955], [4.514, 7.266, 16.162], [9.355, 1.904, 16.634], [9.57, 7.326, 16.43], [5.05, 5.444, 14.906], [5.694, 1.996, 12.724], [2.408, 7.516, 14.422], [0.801, 2.825, 16.364], [4.886, 9.053, 17.604], [8.342, 9.218, 16.375], [5.59, 1.782, 14.862], [3.478, 1.611, 15.012], [-0.765, 5.672, 18.045], [1.013, 4.089, 18.499], [1.297, 10.322, 14.597], [-0.723, 8.25, 18.435], [5.839, 10.088, 15.573], [2.658, 10.652, 18.096]]}, "notes_on_the_results": {"known_limit": "Where our DFT code holds a lanthanide's 4f shell in the core, it uses pslibrary's PAW files with an added f projector. That projector was set by agreement with VASP, so a repeat in VASP isn't wholly independent. "}, "run_times": ["melt and quench of 2 cells with the learned potential PET-MAD, 64 runs (162 atoms): 1,912 to 5,877 s each on 4 vCPUs (AMD EPYC, Intel Xeon).", "r²SCAN relaxation in our DFT code, 126 runs (162 atoms): 134 to 1,678 s each on 16 vCPUs (AMD EPYC, Intel Xeon).", "HSE06 single point in our DFT code, 4 runs (162 atoms): 499 to 772 s each on 16 vCPUs (AMD EPYC)."]}